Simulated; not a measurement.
{"formula": "TlCoFe2Cl8", "space_group": "P-1", "property": "magnetic ordering temperature, exchange couplings and magnons", "method": {"name": "r²SCAN linear response, with a classical Monte Carlo", "program": "The DFT code and UppASD 6.0.2"}, "notes": ["These values belong to the calculated collinear order, which may well not be the real one, and another order would have others.", "The spins are turned slightly, with all the electrons free to relax, and the energy is mapped on E = −Σ J e·e over pairs of unit vectors, so a positive J favours parallel spins.", "In a ferrimagnet the Curie–Weiss temperature describes only the susceptibility far above the transition, and says little about the transition itself.", "The response leaves out the U with which the crystal was relaxed.", "The Curie–Weiss temperature is much rougher than an ordering temperature, and can have the wrong sign where couplings compete.", "A coupling's neighbours are the number of such pairs that an atom of its first site has, on average.", "An element's sites are numbered as they come in the structure.", "The values leave out spin–orbit coupling.", "The remaining notes are on the crystal's structure and ground state.", "The crystal's structure is within 0.1 Å of space group C2/m.", "r²SCAN+U+rVV10 can choose the wrong magnetic order, or give one to a crystal that really has none.", "With a U, an order of the d orbitals can distort a crystal far more than it really does."], "caution": "Some of these results are doubtful; see the notes after them.", "structure": {"cell": {"a": 6.078, "b": 6.127, "c": 8.919, "alpha": 82.49, "beta": 82.26, "gamma": 69.6}, "sites": [["Tl", "1a", 0, 0, 0], ["Co", "1b", 0, 0, 0.5], ["Fe", "2i", 0.3906, 0.3914, 0.2852], ["Cl", "2i", 0.2112, 0.724, 0.702], ["Cl", "2i", 0.2387, 0.2389, 0.503], ["Cl", "2i", 0.2741, 0.7868, 0.2974], ["Cl", "2i", 0.3192, 0.3133, 0.0646]], "relaxed_in": "r²SCAN+U+rVV10 (U = 2.3 eV on Co and 2.5 eV on Fe)", "starting_structure": "a calculated one from the Alexandria database"}, "values": {"curie_temperature_K": 109, "mean_field_temperature_K": 187, "curie_weiss_temperature_K": -128, "model_keeps_the_order": true, "magnon_bandwidth_meV": 46, "spin_wave_stiffness_meV_Å2": 96, "exchange_stiffness_pJ_per_m": 0.75, "mean_spins_with_what_they_induce_μB": {"Co": 2.88, "Fe": 4.44}, "chief_couplings": [{"pair": "Co–Fe", "distance_Å": 4.07, "neighbours": 2, "spins": "opposed", "J_meV": -7.2}, {"pair": "Co–Fe", "distance_Å": 4.2, "neighbours": 4, "spins": "opposed", "J_meV": -12.7}, {"pair": "Co–Fe", "distance_Å": 7.73, "neighbours": 2, "spins": "opposed", "J_meV": -0.37}, {"pair": "Fe–Fe", "distance_Å": 5.62, "neighbours": 1, "spins": "parallel", "J_meV": 0.7}, {"pair": "Fe–Fe", "distance_Å": 6.08, "neighbours": 2, "spins": "parallel", "J_meV": 0.9}, {"pair": "Fe–Fe", "distance_Å": 6.13, "neighbours": 2, "spins": "parallel", "J_meV": 1.1}, {"pair": "Fe–Fe", "distance_Å": 6.97, "neighbours": 2, "spins": "parallel", "J_meV": -1.0}]}, "ground_state": {"method": "r²SCAN+U+rVV10", "program": "dft", "energy_above_hull_meV_per_atom": 91, "magnetic_order": "ferrimagnetic", "kind_of_order_is_decided_in_this_method": false}, "notes_on_the_results": {"notes": ["An oxide or a halide without a gap is often a false metal, whose couplings can be far from the real crystal's.", "In this calculation it is a metal. The moment on Cl4 (0.20 μB) counts as induced, and not as a spin. Induced moments are by Hirshfeld's partitioning.", "All of one atom's couplings add up to: Co +65.9, Fe +36.7 meV. In such a sum each counts as positive where it favours this order. The model fades them out between 12 and 24 Å, and each sum is of the faded ones, though the chief couplings are given whole. In the model, parallel spins lie 44 meV per spin above this order, with the structure held.", "In the model this order is stable against every small turn, so no spiral, canting or other order lies lower.", "The magnons are from linear spin-wave theory without anisotropy. Their stiffness is the geometric mean of three principal values that run from 32 to 200 meV Å². The higher magnons would be broadened by the electrons' spin flips.", "The response is on a k-mesh of 320 points, with a smearing of 0.1 eV.", "A metal's distant couplings converge slowly. In our test on 142 metals of up to 16 atoms, by the force theorem, a k-mesh 1.5 times as fine, with the couplings faded out by 36 Å, changed the mean-field temperature by a median 1%. It changed those stiffnesses and magnon speeds that we would give as values by a median 3%, and one in ten by over 14%, and it reversed the order's stability against small turns in 9 of the metals.", "The remaining notes are on the crystal's structure and ground state.", "The crystal's relaxation began in space group C2/m with 12 atoms in the primitive cell, and didn't keep that symmetry.", "The magnetic order is undecided, since the lowest states are too close to rank with confidence.", "The ground state's Fermi level lies about 0.2 eV above a gap of about 1.0 eV, with 1 electron between them for every 12 atoms, and about 0.2 eV below a gap of about 1.5 eV, with 1 hole between them for every 12 atoms.", "The crystal comes out as a metal with its U, which suits insulators: a U favours moments, and an order of charges or orbitals that would open a gap can be missed."]}, "run_times": {"this_property": ["r²SCAN single point (12 atoms, 60 k-points, spin-polarised, light settings): 20 s on 16 vCPUs (Intel Xeon).", "r²SCAN single point with exchange couplings (12 atoms, 320 k-points, spin-polarised): 13 min on 16 vCPUs (Intel Xeon).", "UppASD, classical Heisenberg Monte Carlo temperature scan with the model's ground state and spin waves (3 spins and 844 couplings per cell, supercells of some thousands of spins): 2.2 min on 2 vCPUs (AMD EPYC).", "Together these used 3.7 vCPU-hours."]}}